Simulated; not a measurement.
{"fragment": "CF2C(O)O", "formula": "C2O2F2", "face": "Rh(211)", "about": "Part of a network of reactions for the thermal atomic layer deposition of Rh on itself. The slab was cut from the crystal at rev-vdW-DF2's lattice (a = 3.811 Å), and is 8.4 Å thick, with its lowest 50% of atoms held. It has (111) terraces three atoms wide, between (100) steps. In rev-vdW-DF2's tests of this slab with Cl, CO and an adatom, a finer k-mesh than the energies' moved an energy of adsorption by up to 0.02 eV (1.3%), a wider cell (where the site was the same) by 0.006 eV (0.4%), and more held layers by 0.03 eV (1.7%), where the percentages are of those energies' mean size. The clean slab has no moment in rev-vdW-DF2, but r²SCAN+rVV10 has a magnetic state that is 2 meV an atom lower, which isn't used.", "method": "Plane-wave PAW DFT. rev-vdW-DF2 made the structures and vibrations, from starts that learned potentials proposed, and r²SCAN+rVV10, optB88-vdW and RPBE are single points on those structures. optB88-vdW is close kin to rev-vdW-DF2, so their agreement shows little, and RPBE has no dispersion, so it binds large fragments too weakly. A star marks what is adsorbed. Each fragment is alone in its cell on a clean face, where a film that grows is crowded and rough. Energies are electronic, with no zero-point energy unless they say so. The slab is Rh72, with its lowest 36 atoms held, in a cell of 1.07 nm² by 25 Å, with a dipole correction. Its k-mesh is 2×2 shifted for structures and 3×3 for energies, which are extrapolated from a Gaussian smearing of 0.2 eV. Each energy had a search for lower electronic states. rev-vdW-DF2's also tested for a magnet, and the other methods have spin only where it found one. Free molecules and solids were relaxed in rev-vdW-DF2 too, in cells and meshes of their own, and each method has one cutoff for them and the slab. Atoms count as bonded within 1.22 times the sum of their covalent radii plus 0.1 Å, and hollows of different stacking aren't told apart. Wavenumbers are with the slab held still, so by the reduced mass the stretch of a bond to one of its atoms is too low, by up to about half where that atom is much the lighter.", "search": "The learned potential PET-MAD relaxed 112 starts, which were made by docking it at random sites. It then tried 96 changes to the lowest. Another learned potential relaxed 144 more starts. DFT relaxed 3 of the proposed structures.", "known_errors": ["Against 9 binding energies of H, O and small molecules on Ru, Rh and Ir, derived from measurements, the mean absolute error was 0.33 eV (29% of the mean size) in rev-vdW-DF2, 0.49 (43%) in r²SCAN+rVV10, 0.33 (29%) in optB88-vdW and 0.29 (25%) in RPBE. In rev-vdW-DF2, all of them were too strong. RPBE's error is mostly that of NH₃ and two alkanes, which it binds too weakly or not at all. In rev-vdW-DF2, 7 differences between them of over 0.2 eV (0.61 on average) were 25% off, and 100% had the right sign. So rev-vdW-DF2 missed our pass mark (0.2 eV and 25%, with differences under 50% off and 85% right in sign). Trends between faces are barely tested. No measured case had a halogen, a precursor or a large ligand, or was on Mo or a compound.", "A random 75 early fragments were searched again, about three times as hard and from another seed. In rev-vdW-DF2 that found a state over 0.1 eV lower (3% of a mean formation energy) in 6 of them, by at most 0.8 eV. The larger ones among them had had about 50 to 65 starts on PET-MAD, where later ones have 112."], "first_starts_that_became_something_else_on_PET-MAD": {"cyclo[C(O)CF2O]*": 1}, "formation_energy_eV": {"reaction": "2 H2O(g) + 2 CH4(g) + 2 HF(g) → CF2C(O)O* + 7 H2(g)", "rev-vdW-DF2": 3.48, "r²SCAN+rVV10": 3.54, "optB88-vdW": 3.25, "RPBE": 5.18, "range": "1.93 eV, 50% of their mean size (0.29 eV without RPBE)", "signs": "agree"}, "in_rev-vdW-DF2": {"bonded": "O to 1 Rh (×2); C to 1 Rh", "bonds_to_the_slab_Å": {"O1–Rh(s)": [2.1], "O3–Rh(s)": [2.1], "C4–Rh(s)": [2.08]}, "own_bonds_Å": {"O1–C2": 1.27, "C2–O3": 1.27, "C2–C4": 1.54, "C4–F5": 1.38, "C4–F6": 1.38}, "bader_charge_e": -0.85, "bader_charges_e": {"O1": -1.08, "C2": 1.56, "O3": -1.08, "C4": 1.01, "F5": -0.63, "F6": -0.63}, "work_function_eV": {"clean": 5.15, "with_it": 5.56}, "d_band_centre_of_the_bonded_atoms_when_clean_eV": -1.68, "largest_move_of_a_slab_atom_Å": 0.19, "wavenumbers_cm-1": "58 108 116 173 198 214 216 334 426 528 532 595 749 825 988 1027 1265 1427", "poses_and_their_eV_above_it_on_the_structures_mesh": [["O to 1 Rh (×2); C to 1 Rh", 0.0], ["O to 1 Rh (×2); C to 1 Rh", 0.12], ["O to 1 Rh (×2); C to 1 Rh", 0.17]], "structure_Å": "O1 0.00 0.00 1.40; C2 -0.51 1.17 1.44; O3 -1.75 1.43 1.40; C4 0.47 2.36 1.44; F5 -0.09 3.42 2.12; F6 1.62 2.03 2.12; Rh(s) -0.82 -1.38 0.05; Rh(s) -2.94 0.36 0.05; Rh(s) 0.88 2.87 -0.54"}, "run_times": ["a search for a fragment's poses with the learned potential PET-MAD (78 atoms): 593 s on 16 vCPUs (AMD EPYC).", "relaxations with a learned potential, and not DFT (78 atoms): 24 s on one shared H100.", "rev-vdW-DF2 relaxation of a slab, 4 runs (72 to 78 atoms): 34 to 133 s each on 16 vCPUs (AMD EPYC, Intel Xeon).", "rev-vdW-DF2 single point on a slab, with a search for lower electronic states, 3 runs (72 to 78 atoms): 25 to 363 s each on 16 vCPUs (AMD EPYC).", "r²SCAN+rVV10 single point on a slab, with a search for lower electronic states, 2 runs (72 to 78 atoms): 122 to 156 s each on 16 vCPUs (AMD EPYC).", "optB88-vdW single point on a slab, with a search for lower electronic states, 2 runs (72 to 78 atoms): 38 to 173 s each on 16 vCPUs (AMD EPYC, Intel Xeon).", "RPBE single point on a slab, with a search for lower electronic states, 2 runs (72 to 78 atoms): 29 to 102 s each on 16 vCPUs (AMD EPYC).", "rev-vdW-DF2 force constants of an adsorbate by finite differences in the DFT code (78 atoms): 1,296 s on 16 vCPUs (Intel Xeon)."]}